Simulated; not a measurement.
{"formula": "AlPSe", "space_group": "P2_1/m", "property": "electric field gradients and quadrupole couplings", "method": {"name": "r²SCAN+rVV10", "program": "dft", "known_error": "In our tests on 74 crystals, 83 quadrupole couplings of various elements lay typically 10% from the measured ones, and within 25% four times in five, though small ones can be far off."}, "notes": ["The gradients are for atoms at rest. Vzz is the tensor's principal value of largest size. A coupling is the size of eQVzz/h, for the isotope's tabulated quadrupole moment Q (Stone, IAEA, INDC(NDS)-0833, 2021)."], "caution": "The crystal's structure or ground state is in some doubt; see the notes after the results.", "structure": {"cell": {"a": 6.289, "b": 3.584, "c": 6.947, "beta": 106.85}, "sites": [["Al", "2e", 0.1043, 0.25, 0.3665], ["P", "2e", 0.125, 0.25, 0.0374], ["Se", "2e", 0.7285, 0.25, 0.409]], "relaxed_in": "r²SCAN+rVV10", "starting_structure": "a calculated one from the Alexandria database"}, "values": {"sites": {"Al": {"Vzz_1e21_V_per_m2": -2.92, "asymmetry": 0.23, "Vzz_axis": "along c (towards a neighbouring P)", "isotope": "27Al", "quadrupole_coupling_size_MHz": 10.4, "highest_NQR_line_MHz": 3.07}, "P": {"Vzz_1e21_V_per_m2": -10.6, "asymmetry": 0.67}, "Se": {"Vzz_1e21_V_per_m2": 1.45, "asymmetry": 0.19}}}, "ground_state": {"method": "r²SCAN+rVV10", "program": "dft", "energy_above_hull_meV_per_atom": 139, "magnetic_order": "none"}, "notes_on_the_results": {"notes": ["By Löwdin's projections, Al's p orbital along the axis of Vzz holds 0.62 electrons, and the two across it 0.53 each on average. These counts move charge from anions to cations, so they compare only between sites with like neighbours, and to about 0.03 electron. In our tests an imbalance of under 0.2 electron followed the gradient poorly.", "The remaining notes are on the crystal's structure and ground state.", "At its size, the gap in r²SCAN+rVV10 is typically 20 to 40% too narrow, by our tests, and can be under half the real one."]}, "run_times": {"this_property": ["r²SCAN+rVV10 single point with electric field gradients (6 atoms, 270 k-points): 13 s on 4 vCPUs (Intel Xeon).", "r²SCAN+rVV10 single point (6 atoms, 270 k-points): 23 s on 4 vCPUs (Intel Xeon).", "Together these used 2.4 vCPU-minutes."]}}